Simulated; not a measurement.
{"formula": "Ca2CrVO6", "space_group": "P2_1/c", "property": "orbital make-up of the electronic states", "method": {"name": "r²SCAN+U (U = 1 eV on Cr and 1 eV on V), with Löwdin's projections of the states", "program": "our DFT code", "known_error": "In our tests on eleven compounds of Cr to Ni, VASP's U, which acts on other orbitals than our DFT code's, gave the d states 1 to 9 points more of the valence edge, in one made the lowest empty state another band's, and moved the d states' centre up by up to 0.4 eV and the anion's p down by up to 0.6 in the five where those were compared, while another choice of orbitals often changes a share by 10 to 60% of itself."}, "notes": ["Our DFT code projects the states on free atoms' orbitals, made orthogonal by Löwdin's method, and our own script averages over energy, so counts and shares are approximate.", "A shell's centre is the mean energy of the middle 80% of its filled states, over all its element's atoms, and its marks are the means around their 10% and 90% points. Its count includes its share of the bonds, so a formally empty shell has one too.", "What a shell has below the lowest energy that is counted, as in the 2s bands of N, O and F, is left out, so its count can be short.", "Energies are from the valence-band top, and states are counted down to −12 eV. A shell may have gaps between its marks, so its centre is a mean and needn't be a level. Weight in a distant band can pull a mark far out, and the centre too.", "The U lowers the filled states of the shell that it acts on and raises the empty ones, so these figures depend on its size.", "The shares of the highest filled and the lowest empty state are means over any states that are degenerate with them. Those within 0.3 eV can differ, since a flatter band nearby can outweigh that state.", "The rest of the states lies in shells that aren't named, such as most elements' outer s, or in no orbital, as between the atoms. Most metals' empty p shells aren't projected on, so their neighbours' counts and shares take in part of that weight.", "The empty d shell of Ca is projected on for the shares, and not for the counts.", "The d shell of Ca is wide enough to take in part of the neighbours' states, so its weight in the filled states can be too high.", "The remaining notes are on the crystal's structure and ground state.", "In our tests on oxides, the gap in r²SCAN with a U missed measured ones by 0.5 eV on average, and was about as often too wide as too narrow.", "r²SCAN+U can choose the wrong magnetic order, or give one to a crystal that really has none."], "values": {"filled_shells": {"Cr 3d": {"electrons_per_atom": 4.1, "centre_eV": -2.62, "lower_mark_eV": -5.4, "upper_mark_eV": -0.3}, "V 3d": {"electrons_per_atom": 2.9, "centre_eV": -4.68, "lower_mark_eV": -5.8, "upper_mark_eV": -2.2}, "O 2p": {"electrons_per_atom": 5.1, "centre_eV": -3.33, "lower_mark_eV": -5.5, "upper_mark_eV": -1.4}}, "shares_within_0.3_eV_of_the_valence_band_top_percent": {"Cr 3d": 51, "O 2p": 42, "V 3d": 2, "Ca 3d": 2, "the rest": 3}, "shares_within_0.3_eV_of_the_conduction_band_bottom_percent": {"V 3d": 69, "O 2p": 15, "Cr 3d": 11, "Ca 3d": 2, "the rest": 3}, "shares_of_the_highest_filled_state_percent": {"Cr 3d": 50, "O 2p": 44, "Ca 3d": 2, "V 3d": 2, "the rest": 2}, "shares_of_the_lowest_empty_state_percent": {"V 3d": 75, "Cr 3d": 13, "O 2p": 8, "Ca 3d": 2, "the rest": 1}}, "structure": {"cell": {"a": 5.29, "b": 5.354, "c": 9.18, "beta": 125.14}, "sites": [["Ca", "4e", 0.2569, 0.0397, 0.7495], ["Cr", "2a", 0, 0, 0], ["V", "2d", 0.5, 0, 0.5], ["O", "4e", 0.1872, 0.014, 0.2559], ["O", "4e", 0.2522, 0.7057, 0.0352], ["O", "4e", 0.332, 0.2174, 0.0364]], "relaxed_in": "r²SCAN+U (U = 1 eV on Cr and 1 eV on V)", "starting_structure": "a calculated one from the Alexandria database"}, "ground_state": {"method": "r²SCAN+U", "program": "our DFT code", "energy_above_hull_meV_per_atom": 41, "magnetic_order": "antiferromagnetic"}, "run_times": {"this_property": ["Our DFT code, r²SCAN+U single point with density of states, 2 runs (20 atoms, 144 k-points, 968-point k-mesh for the density of states, spin-polarised): 3.2 to 6.9 min each on 16 vCPUs (AMD EPYC).", "Of these, the runs added for the analysis of the shells (methods run: r²SCAN+U) used 51 vCPU-minutes.", "Of these, the runs added for the analysis of the band edges (methods run: r²SCAN+U) used 1.8 vCPU-hours.", "A calculation may also rest on runs that weren't added for it."]}}